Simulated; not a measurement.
{"fragment": "NO", "formula": "NO", "covered_by": "Co*, 3 in the cell, or 2.7 a nm²", "face": "CoSi₂(111)", "about": "Part of a network of reactions for the thermal atomic layer deposition of CoSi2 on itself. The slab was cut from the crystal at rev-vdW-DF2's lattice (a = 5.349 Å), and is 10.7 Å thick, with its lowest 50% of atoms held and Si outermost. In rev-vdW-DF2 it had the lowest surface energy of 18 endings of 9 low-index faces that aren't polar, each in its smallest cell, at chemical potentials midway between those of the film's equilibria with its two neighbouring solids. In rev-vdW-DF2's tests of this slab with Cl, CO and an adatom, a finer k-mesh than the energies' moved an energy of adsorption by up to 0.02 eV (1.6%), a wider cell (where the site was the same) by 0.01 eV (1.2%), and more held layers by 0.09 eV (7.5%), where the percentages are of those energies' mean size.", "method": "Plane-wave PAW DFT in our DFT code. rev-vdW-DF2 made the structures and vibrations, from starts that learned potentials proposed, and r²SCAN+rVV10, optB88-vdW and RPBE are single points on those structures. optB88-vdW is close kin to rev-vdW-DF2, so their agreement shows little. RPBE has no dispersion, so it binds large fragments too weakly, to the slab and to each other. A star marks what is adsorbed. Energies are electronic, with no zero-point energy unless they say so. PET-MAD ran with D3 dispersion. The slab is Co36Si72, with its lowest 54 atoms held, in a cell of 1.12 nm² by 27.5 Å, with a dipole correction. Its k-mesh is 2×2 shifted for structures and 3×3 shifted for energies, which are extrapolated from a Gaussian smearing of 0.2 eV. Each energy had a search for lower electronic states. rev-vdW-DF2's also tested for a magnet, and the other methods have spin only where it found one. In a bond or a structure the slab's atoms are marked (s) and the layer's (l), and z is from the slab's highest atom under the layer alone. Atoms count as bonded within 1.22 times the sum of their covalent radii plus 0.1 Å, and hollows of different stacking aren't told apart. Wavenumbers are with the slab held still, so by the reduced mass the stretch of a bond to one of its atoms is too low, by up to about half where that atom is much the lighter. The layer is held still too, so the stretch of a heavy atom's bond to one of its light atoms can be several times too low. The layer serves as the surface. Its atoms stay near their places in the lowest arrangement found in which all touch the slab, and none of the slab's moves by over about 1.8 Å. Each energy is taken against that layer alone. Whatever the equation names is added to the whole layer. Whether such a layer would form, or last at a process's temperature, isn't tested here.", "the_layer_alone_in_rev-vdW-DF2": {"copies_by_their_bonds": {"Co to 3 Co and 4 Si": 3}}, "known_errors": ["Against 9 binding energies of H, O and small molecules on Ru, Rh and Ir, derived from measurements, the mean absolute error was 0.33 eV (29% of the mean size) in rev-vdW-DF2, 0.49 (43%) in r²SCAN+rVV10, 0.33 (29%) in optB88-vdW and 0.29 (25%) in RPBE. In rev-vdW-DF2, all of them were too strong. RPBE's error is mostly that of NH₃ and two alkanes, which it binds too weakly or not at all. In rev-vdW-DF2, 7 differences between them of over 0.2 eV (0.61 on average) were 25% off, and 100% had the right sign. So rev-vdW-DF2 missed our pass mark (0.2 eV and 25%, with differences under 50% off and 85% right in sign). Trends between faces are barely tested. No measured case had a halogen, a precursor or a large ligand, or was on Mo or a compound.", "That check is of clean faces. Among spectators only two values were checked, water's binding among O on Ru and CO's barrier to burning among O on Rh (with 0.44 of a layer, against the measured 0.5), and the mean absolute error was 0.18 eV (20% of the mean size) in rev-vdW-DF2, 0.33 (37%) in r²SCAN+rVV10, 0.18 (21%) in optB88-vdW and 0.27 (30%) in RPBE. These are too few for a pass.", "A lower arrangement may exist. A fragment that is no step's reactant has seldom had such a start.", "Of 161 random states and tops on covered faces, a search twice as long from another seed found one lower by over 0.1 eV for 29 (18%), by 1.12 eV at most, and only a higher one for 25. It found one for 1 of the 2 that had none.", "In 14 random cases with no spin in the narrower cells, VASP's r²SCAN+rVV10 gave the saddles' heights over their two ends within 0.008 eV of this program's on average (1.0% of their mean size), and 0.04 eV at worst."], "search": "The learned potential PET-MAD relaxed 40 starts, and then 16 changes to the lowest. Another learned potential relaxed the lowest again, with more starts. DFT relaxed 2 of the proposed structures.", "reaction": "NO(g) → NO*", "its_energy_eV": {"covered": {"rev-vdW-DF2": -2.89, "r²SCAN+rVV10": -2.64, "optB88-vdW": -2.83, "RPBE": -2.46, "range": "0.43 eV, 16% of their mean size (0.25 eV without RPBE)", "signs": "agree"}, "clean": {"rev-vdW-DF2": -1.74, "r²SCAN+rVV10": -1.7, "optB88-vdW": -1.73, "RPBE": -1.03}}, "rise_from_the_clean_face_eV": {"rev-vdW-DF2": -1.15, "r²SCAN+rVV10": -0.94, "optB88-vdW": -1.1, "RPBE": -1.43, "range": "0.49 eV, 42% of their mean size (0.21 eV without RPBE)", "signs": "agree"}, "in_rev-vdW-DF2": {"bonded": "N to 1 Co", "bonded_on_the_clean_face": "N to 1 Co and 1 Si; O to 1 Si", "bonds_to_the_slab_Å": {"N1–Co(l)": [1.64]}, "own_bonds_Å": {"N1–O2": 1.17}, "bader_charge_e": -0.28, "bader_charges_e": {"N1": 0.09, "O2": -0.37}, "work_function_eV": {"the_layer_alone": 4.92, "with_it": 4.99}, "moment_of_the_cell_μB": {"the_layer_alone": 2.09, "with_it": 0.91}, "wavenumbers_cm-1": "46 47 392 407 507 1815", "structure_Å": "N1 0.00 0.00 2.05; O2 0.00 0.15 3.20; Co(l) 0.00 -0.13 0.41"}, "doubts": ["Some of these results are doubtful; see the notes after them."], "notes_on_the_results": {"doubts": ["NO* has a moment in r²SCAN+rVV10 that differs from rev-vdW-DF2's by over 2 μB, so that energy may include the slab's own magnetism.", "NO* had the program's warning on its electronic state: unconfirmed state.", "The layer alone has a moment in r²SCAN+rVV10 that differs from rev-vdW-DF2's by over 2 μB, so that energy may include the slab's own magnetism."]}, "run_times": ["a search for a fragment's layers with the learned potential PET-MAD (134 atoms): 1,951 s on 16 vCPUs (AMD EPYC).", "anneals by molecular dynamics, and relaxations with a learned potential, and not DFT (111 atoms): 130 s on one shared H100.", "relaxations with a learned potential, and not DFT, 2 runs (111 to 113 atoms): 1 to 6 s each on one shared H100.", "rev-vdW-DF2 relaxation of a slab in our DFT code, 6 runs (111 to 113 atoms): 159 to 554 s each on 16 vCPUs (AMD EPYC, Intel Xeon).", "rev-vdW-DF2 single point on a slab in our DFT code, with a search for lower electronic states (111 atoms): 543 s on 32 vCPUs (AMD EPYC).", "a search for a fragment's poses with the learned potential PET-MAD (113 atoms): 313 s on 16 vCPUs (AMD EPYC).", "r²SCAN+rVV10 single point on a slab in our DFT code, with a search for lower electronic states, 2 runs (111 to 113 atoms): 398 to 442 s each on 32 vCPUs (AMD EPYC, Intel Xeon).", "optB88-vdW single point on a slab in our DFT code, with a search for lower electronic states, 2 runs (111 to 113 atoms): 260 to 1,069 s each on 32 vCPUs (AMD EPYC, Intel Xeon).", "RPBE single point on a slab in our DFT code, with a search for lower electronic states, 2 runs (111 to 113 atoms): 142 to 520 s each on 32 vCPUs (AMD EPYC, Intel Xeon).", "rev-vdW-DF2 single point on a slab in our DFT code, with a search for lower electronic states, 2 runs (111 to 113 atoms): 697 to 1,296 s each on 16 vCPUs (Intel Xeon).", "rev-vdW-DF2 force constants of an adsorbate by finite differences in our DFT code (113 atoms): 279 s on 16 vCPUs (AMD EPYC)."]}